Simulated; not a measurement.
{"material": "amorphous Sm₀.₉Al₀.₁O₁.₅ on GaN", "family": "amorphous insulators on GaN and silicon carbide", "design": {"channel": "GaN", "host": "Sm", "guest": "Al", "share": 0.1, "nitrogen": 0}, "what": "band alignment of amorphous Sm₀.₉Al₀.₁O₁.₅ on GaN(0001)", "method": "The line-up is the mean of 10 stacks in r²SCAN, and the insulator's edges are the median of 6 vibrating cells in dielectric-dependent PBE0. All were quenched with the learned potential PET-MAD. The channel's edges are HSE06's, with spin–orbit coupling. The code is our DFT code, but for the channel's lattice and spin–orbit shift and the permittivity, which are VASP's. The interfaces are abrupt, with no interlayer. A stack has a gap if r²SCAN gives it over 0.3 eV at its one k-point. The others are averaged in, and the barriers are unsound if they are the majority. The optical permittivity is from r²SCAN in VASP.", "check_against_measurements": {"summary": "Barriers for holes were compared with 18 photoemission values from three groups, mostly of simple oxides on GaN. A change of insulator within one group's values was 0.63 eV off, against 1.03 eV for predicting no change, but among the metal oxides alone it was hardly better than predicting no change. Barriers for electrons failed the same check (1.6 eV off, no better than no change), and oxynitrides, the interface's own dipole and the other properties are unchecked.", "properties": {"barrier for holes": {"bar": "missed, with an error in a change of 0.63 eV, where 0.5 was allowed and predicting no change gives 1.03", "least_change_taken_as_resolved": "0.65 eV"}}, "failed": {"barrier for electrons": "an error in a change of 1.63 eV, against a bar of 0.50 and 1.60 for predicting no change"}}, "known_limit": "Against 12 measured cases on GaN and SiC, ten of this method's conduction edges were within about 0.8 eV, as often high as low. MgO's was about 3 eV too low, and that of an oxide of Al and Ti 1.5 eV too high. So a change in the barrier for electrons between insulators was no better than predicting none. Where our DFT code holds a lanthanide's 4f shell in the core, it uses pslibrary's PAW files with an added f projector. That projector was set by agreement with VASP, so a repeat in VASP isn't wholly independent.", "caveats": ["The learned potential treated Sm as Y. DFT has Sm with its 4f shell in the core, so the edges leave out any 4f levels.", "By our own rule, a cell is partly crystallised if its cations' strongest Bragg peak is over half a perfect crystal's. Glassy ones have 0.15 to 0.4 of it, and some lie between.", "The hybrid's gaps of these glasses can miss those of real films by about 2 eV either way. Silica's is 9.9 eV against a measured 8.9 (Afanas'ev and Stesmans, 2000), and MgO's barriers on GaN are 2.3 eV for holes and 0.1 for electrons, against a measured 1.2 and 2.8 (Supardan and colleagues, 2019)."], "percent_of_stacks_with_a_gap": 100.0, "channel_gap_ev": 3.154, "values": {"electron_barrier_ev": 1.343, "hole_barrier_ev": 0.838, "insulator_gap_ev": 5.336, "density_g_cm3": 6.798, "optical_permittivity": 3.89}, "standard_errors_of_sampling": {"electron_barrier_ev": 0.125, "hole_barrier_ev": 0.116, "insulator_gap_ev": 0.094, "density_g_cm3": 0.051, "optical_permittivity": 0.033}, "partly_crystallised_but_counted_with_the_rest": {"stacks": "0 of 10", "cells_of_the_glass": "1 of 6"}, "definitions": "The barrier for holes is the channel's valence edge less the insulator's, and that for electrons is the insulator's conduction edge less the channel's. By our own rule, the glass's valence edge passes over one filled level for every 20 anions, which in oxides usually puts it 0.2 to 0.7 eV under the highest, and with nitrogen can put it further. Its conduction edge passes over up to as many empty levels that are spread over fewer than ten atoms.", "run_times": ["r²SCAN and HSE06 on the channel's crystal in our DFT code (4 atoms): 11 s on 16 vCPUs (Intel Xeon).", "melt, quench and vibrations of the glass with PET-MAD, 6 runs (100 atoms): 1,375 to 1,920 s each on 4 vCPUs (AMD EPYC).", "r²SCAN relaxation of the glass in our DFT code, 6 runs (100 atoms): 152 to 867 s each on 16 vCPUs (AMD EPYC).", "levels of the glass in our DFT code, once with HSE06 and twice with dielectric-dependent PBE0, 6 runs (100 atoms): 236 to 836 s each on 16 vCPUs (AMD EPYC, Intel Xeon).", "melt and quench of the insulator on the channel with PET-MAD, 10 runs (277 atoms): 708 to 2,020 s each on 16 vCPUs (AMD EPYC, Intel Xeon).", "r²SCAN relaxation of the stack in our DFT code, 10 runs (367 atoms): 465 to 1,003 s each on 16 vCPUs (AMD EPYC, Intel Xeon)."]}